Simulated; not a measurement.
{"formula": "YAu2", "space_group": "I4/mmm", "property": "plasma frequency and Fermi velocity", "method": {"name": "r²SCAN", "program": "The DFT code and BoltzTraP2 26.3.1", "known_error": "In our tests on 28 metals, its plasma frequencies missed the measured ones by 13% in the median and were mostly too high, most of all in the magnets Fe and FeSn, at 1.7 and 2.6 times the measured."}, "notes": ["BoltzTraP2 interpolated the bands from 330 irreducible k-points. The sums over the Fermi surface are at 300 K, without spin–orbit coupling. The plasma frequency is Drude's, unscreened. All electrons are taken to have one mean free path λ, which isn't calculated. Correlations that make electrons heavier are left out."], "structure": {"cell": {"a": 3.727, "c": 9.014}, "sites": [["Y", "2a", 0, 0, 0], ["Au", "4e", 0, 0, 0.3347]], "relaxed_in": "r²SCAN", "starting_structure": "a calculated one from the Materials Project"}, "values": {"plasma_frequency_eV": 4.93, "rms_fermi_velocity_1e5_m_per_s": 7.5, "resistivity_times_mean_free_path_1e-16_ohm_m2": 15.9, "lowest_plasma_frequency_eV": 4.82, "highest_plasma_frequency_eV": 5.14, "resistivity_times_mean_free_path_along_best_axis_1e-16_ohm_m2": 13.9, "resistivity_times_mean_free_path_along_worst_axis_1e-16_ohm_m2": 17.1}, "ground_state": {"method": "r²SCAN", "program": "dft", "energy_above_hull_meV_per_atom": 0, "magnetic_order": "none"}, "notes_on_the_results": {"notes": ["The plasma frequency is 4.82 eV in the ab plane and 5.14 along c, with a root mean square of 4.93.", "The resistivity times λ is 17.1 × 10⁻¹⁶ Ω m² in the ab plane and 13.9 along c, with a harmonic mean of 15.9."]}, "run_times": {"this_property": ["r²SCAN single point with band energies, 3 runs (3 atoms, 864 k-points): from 3 s (bands at 108 k-points) to 5 s (bands at 320 k-points) on 4 vCPUs (AMD EPYC), summing to 13 s.", "BoltzTraP2, band interpolation and Boltzmann transport, 2 runs (3 atoms, 3 bands): 13 s (108 irreducible k-points) and 14 s (330 irreducible k-points) on 4 vCPUs (Intel Xeon).", "Together these used 2.7 vCPU-minutes."]}}